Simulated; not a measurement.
{"material": "amorphous Hf₈₂Mg₁₀La₈ oxide", "nominal_atomic_percent": {"Hf": 28.67, "La": 2.8, "Mg": 3.5, "O": 65.03}, "how_its_cells_were_made": "The learned potential PET-MAD-S 1.6 cooled 6 melts of about 100 atoms (starting temperature 4200 to 4500 K) at 93 to 98 K/ps, with its pressure corrected to DFT's, to 45% of their starting temperature, and then to 300 K in a few ps. VASP, in r²SCAN+rVV10 without spin, then relaxed each glass's atoms and volume at 0 K. Springs kept the hot anions from pairing. So fast a quench leaves more disorder than a real glass has, and the composition may really crystallise or unmix.", "cell": "Number 5 of 6. One cell's values scatter about the glass's.", "atoms_in_the_cell": {"Hf": 29, "La": 2, "Mg": 4, "O": 65}, "structure": {"method": "A learned potential's quench, last relaxed in r²SCAN+rVV10 by our DFT code.", "cubic_cell_side_angstrom": 10.722, "positions_angstrom": {"Hf": [[1.42, 9.33, 4.57], [2.95, 6.63, 5.78], [9.39, 8.71, 2.23], [9.43, 10.49, 7.46], [6.34, 6.46, 3.87], [10.47, 6.83, 7.91], [0.82, 8.78, 10.6], [1.42, 1.12, 2.2], [2.65, 4.02, 8.04], [0.27, 4.54, 5.65], [3.76, 7.25, 2.2], [5.14, 1.76, 7.75], [5.79, 6.36, 7.14], [6.0, 5.27, 0.85], [3.92, 2.47, 10.68], [0.97, 4.05, 0.42], [3.1, 3.98, 3.14], [9.13, 1.13, 4.64], [9.07, 5.87, 0.41], [7.45, 8.34, 9.7], [6.05, 1.74, 2.37], [6.42, 9.08, 2.19], [5.71, 3.6, 5.39], [8.85, 4.17, 3.36], [3.14, 9.58, 7.35], [2.04, 1.53, 5.84], [3.17, 6.82, 9.57], [3.98, 10.01, 0.17], [0.86, 1.03, 9.48]], "La": [[5.92, 9.75, 5.45], [8.52, 3.4, 8.27]], "Mg": [[0.73, 6.46, 2.96], [8.81, 8.11, 5.23], [9.17, 0.96, 1.32], [6.83, 0.59, 9.95]], "O": [[4.81, 5.62, 5.38], [4.92, 10.52, 7.35], [10.6, 7.27, 1.23], [3.03, 10.5, 5.41], [10.04, 4.46, 1.67], [8.07, 7.86, 0.86], [9.77, 8.35, 6.93], [8.16, 10.23, 2.35], [3.51, 8.88, 9.2], [1.14, 3.08, 6.89], [7.02, 7.27, 5.83], [10.02, 3.07, 4.67], [10.23, 4.77, 9.85], [4.38, 3.37, 8.92], [4.33, 1.0, 1.36], [1.83, 8.3, 6.35], [0.33, 9.84, 8.84], [7.34, 1.54, 0.83], [7.43, 5.14, 10.21], [3.77, 5.84, 7.82], [3.75, 2.89, 6.47], [2.52, 7.98, 0.65], [8.38, 10.1, 5.52], [7.65, 5.34, 2.11], [4.29, 6.15, 0.3], [9.15, 7.21, 9.41], [0.22, 1.99, 0.6], [6.05, 7.28, 8.88], [10.34, 0.98, 2.98], [5.91, 0.01, 3.34], [2.38, 7.44, 3.86], [1.99, 10.68, 0.18], [1.87, 10.06, 2.82], [2.01, 2.71, 9.6], [2.19, 5.06, 9.8], [10.08, 5.64, 4.17], [4.86, 2.95, 3.64], [6.42, 4.45, 7.18], [9.01, 1.59, 6.58], [5.11, 8.06, 3.9], [9.76, 1.36, 8.9], [2.15, 4.89, 4.69], [4.59, 5.42, 2.87], [10.44, 8.4, 3.94], [1.21, 7.37, 9.18], [6.16, 1.78, 5.96], [0.39, 0.24, 5.53], [7.9, 9.96, 8.66], [10.18, 9.94, 0.77], [9.62, 5.22, 6.98], [4.63, 0.86, 9.66], [2.08, 2.19, 3.88], [7.86, 2.29, 3.42], [5.31, 3.42, 1.02], [1.44, 5.75, 6.96], [2.23, 0.7, 7.8], [7.22, 4.67, 4.54], [6.17, 9.59, 0.1], [1.96, 5.28, 1.94], [7.8, 7.93, 3.46], [4.37, 9.13, 1.85], [6.85, 1.97, 8.65], [5.89, 7.11, 1.82], [4.36, 7.99, 6.57], [2.5, 2.88, 1.44]]}}, "density": {"method": "The volume that VASP's r²SCAN+rVV10 gave after the learned potential's quench.", "known_error": "It was 4% from the measured density (root mean square) in 45 oxide glasses and dense films.", "g_per_cm3": 8.88}, "thermal_conductivity": {"method": "Calculated by the harmonic theory of Allen and Feldman, in r²SCAN+rVV10 without spin, by our plane-wave PAW DFT code. That relaxed the cell's atoms again at its volume, to 0.003 eV/Å, and found its force constants by perturbation theory, at 500 eV and Γ. They were interpolated to 4×4×4 wavevectors, with the long-ranged forces of the Born charges. A mode's diffusivity sums its couplings to the others by the heat flux, and we gave that sum's delta function a Gaussian's standard deviation of 1.1 meV, which is four spacings of the lower half of the modes. The modes have Bose–Einstein statistics, and the structure is frozen at every temperature. Anharmonicity, the long free paths of sound waves, any electrons' heat and a film's interfaces are left out.", "known_error": "It usually reads low, and it failed its check on films. For about 55 bulk oxide glasses at room temperature, it gave a median 0.8 of the measured value, and 0.65 to 1.1 for eight in ten. About a quarter of those were measured as diffusivities, which we multiplied by our own heat capacities. For 19 oxide and nitride films the median was 0.8 too, but that range was 0.5 to 1.6, and it predicted the changes between one laboratory's films no better than assuming none. In–Zn and In–Ga–Zn oxides read 0.45 to 0.75, and no oxide of Hf or Zr could be checked. Other temperatures are nearly unchecked, and the cold values can be much lower still, as Si₃N₄'s was at 100 K.", "at_300_k_w_per_m_k": 0.842, "along_x_y_and_z_at_300_k_w_per_m_k": [0.851, 0.802, 0.872], "by_temperature_w_per_m_k": {"100 K": 0.407, "150 K": 0.567, "200 K": 0.689, "250 K": 0.778, "300 K": 0.842, "400 K": 0.921, "500 K": 0.964, "600 K": 0.991}}, "dielectric_response": {"method": "Perturbation theory in r²SCAN+rVV10 by our DFT code, on a shifted 2×2×2 mesh, with the ions' part from the harmonic modes at Γ. One soft mode can dominate that part in a cell.", "known_error": "These weren't themselves checked against measurements. In 356 oxide cells both constants were a median 2% above those of a method in VASP, whose static constant erred by about 25% against measured oxides. That one was 1.6 to 1.8 times too high for five of nine films with much La or Zr, and only 0.4 to 0.6 of the four highest measured constants, those of Nb₂O₅, SrTa₂O₆, LaLuO₃ and a bismuth borate.", "electronic_dielectric_constant": 4.27, "static_dielectric_constant": 20.3, "mean_born_charges_e": {"Hf": 4.92, "La": 4.45, "Mg": 2.18, "O": -2.47}}, "run_times": ["r²SCAN+rVV10 relaxation, perturbation theory with a field and Allen–Feldman sums in our DFT code (100 atoms): 822 s on 16 vCPUs (AMD EPYC)."]}